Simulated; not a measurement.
{"formula": "FeGaTeO6", "space_group": "P-31c", "property": "altermagnetism and spin splitting", "method": {"name": "r²SCAN+U (U = 2.5 eV on Fe)", "program": "dft", "known_error": "Its classing of a given order agreed with a second analysis for all 137 antiferromagnets in our tests, and r²SCAN overstated the largest splitting by 40% in the one metal that we set against photoemission (Yang et al., arXiv:2405.12575)."}, "notes": ["In the calculated order, spins are opposed in all of the Fe–Fe pairs at 4.39 Å and in none at 5.00 Å. The real crystal's pattern can be another.", "A mean splitting is over a k-mesh with points where symmetry allows no splitting, which in our tests made it typically 5% too low, and can hide most of a small one.", "The remaining notes are on the crystal's structure and ground state.", "In our tests on oxides, the gap in r²SCAN with a U missed measured ones by 0.5 eV on average, and was about as often too wide as too narrow.", "r²SCAN+U can choose the wrong magnetic order, or give one to a crystal that really has none."], "values": {"is_altermagnet": true, "largest_spin_moment_within_a_sphere_μB": 4.1, "wave_type": "g", "mean_splitting_in_the_top_1_eV_of_filled_states_eV": 0.02, "mean_splitting_in_the_bottom_1_eV_of_empty_states_eV": 0.008, "largest_splitting_in_those_filled_states_eV": 0.135, "is_clearly_below_other_sorts_of_order": true, "best_other_order_less_best_altermagnet_meV_per_magnetic_atom": 7.8}, "structure": {"cell": {"a": 5.005, "c": 8.782}, "sites": [["Fe", "2b", 0, 0, 0], ["Ga", "2c", "1/3", "2/3", 0.25], ["Te", "2d", "2/3", "1/3", 0.25], ["O", "12i", 0.0073, 0.3476, 0.6303]], "relaxed_in": "r²SCAN+U (U = 2.5 eV on Fe)", "starting_structure": "a calculated one from the Alexandria database"}, "ground_state": {"method": "r²SCAN+U", "program": "dft", "energy_above_hull_meV_per_atom": 71, "magnetic_order": "antiferromagnetic"}, "notes_on_the_results": {"notes": ["It is an altermagnet, of g-wave type. No translation or inversion takes one spin's atoms to the other's, but a twofold rotation does. So the two spins' bands are split, with a sign that changes across four surfaces through Γ. Of the orders that were searched, the best that isn't an altermagnet lies 7.8 meV per Fe higher. That compares the best order of each sort on the structure and k-points of the search's rougher runs, and so leaves out what each gains by relaxing. An order that alternates from cell to cell is no altermagnet. For each of the 3 distinct ways to double the cell, the one that is most like this order was also run, with no atom moved from this order's own relaxed structure. The lowest of those, which alternates across the (101) planes, lies 9.9 meV per Fe higher. The energy that is given for the best other order counts the lowest of the doubled cells too.", "The splittings leave out spin–orbit coupling, and are between each band and the same band of the other spin at its k-point. The largest splitting found in the top 1 eV of the filled states is 0.13 eV, between −0.68 and −0.55 eV from the valence top, at a point near k = (0.25, 0, 0.2). Bands are paired in order of energy, which understates a splitting where they cross. Here k is in the reciprocal axes of the conventional cell."]}, "run_times": {"this_property": ["r²SCAN+U single point, 4 runs (spin-polarised): from 13 s (18 atoms, 144 k-points) to 70 s (36 atoms, 72 k-points) on 16 vCPUs, summing to 2.1 min."]}}